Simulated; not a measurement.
{"formula": "PrP3O9·3H2O", "space_group": "P-6", "property": "elastic stiffness", "method": {"name": "r²SCAN, from the stresses under strains of about 1% with the atoms relaxed, at 0 K", "program": "our DFT code", "known_error": "In our tests of r²SCAN on semiconductors and insulators without moments, the bulk modulus was typically 6% from the measured one (167 crystals), and the shear modulus 4%, mostly too high (57)."}, "notes": ["The constants are the independent ones, in Voigt's notation, with x along a and y in the plane of a and b.", "The first three moduli are a polycrystal's, as Hill's means of Reuss's and Voigt's bounds, and they give the sound speeds and the Debye temperature. The hydrostatic bulk modulus is a single crystal's, in the limit of zero pressure. The minimum conductivity is Cahill's estimate of what vibrations alone would carry in the same solid fully disordered, at high temperature, and isn't the crystal's.", "An elastically stable crystal can still have unstable vibrations.", "With 4f held in the core, any softening from those electrons' order or their response to a strain is left out. In our tests on 19 such crystals of trivalent lanthanides, eight of them elements, the bulk modulus was typically 4% from the measured one.", "The remaining notes are on the crystal's structure and ground state.", "Pr is calculated as trivalent, with its 4f electrons held in the core, so their moment and levels are left out. Its PAW file is pslibrary's, regenerated with an added f projector that was set by agreement with VASP.", "Pr's filled 4f level can really lie above the anions' bands, and narrow the gap greatly.", "The gap in r²SCAN is usually too narrow, unless a real 4f level lies inside it."], "caution": "Some of these results are doubtful; see the notes after them.", "structure": {"cell": {"a": 6.672, "c": 6.137}, "sites": [["Pr", "1a", 0, 0, 0], ["H", "6l", 0.0402, 0.4929, 0.1242], ["P", "3k", 0.386, 0.279, 0.5], ["O", "3j", 0.0325, 0.3999, 0], ["O", "3k", 0.476, 0.0974, 0.5], ["O", "6l", 0.2668, 0.2617, 0.2905]], "relaxed_in": "r²SCAN", "starting_structure": "a calculated one from the Materials Project"}, "values": {"bulk_modulus_GPa": 44.5, "shear_modulus_GPa": 22.8, "young_modulus_GPa": 58.4, "poisson_ratio": 0.28, "elastically_stable": true, "elastic_constants_GPa": {"C11": 66.8, "C12": 8.2, "C13": 41.0, "C33": 150, "C44": 15.1}, "density_g_per_cm3": 3.03, "hydrostatic_bulk_modulus_GPa": 37.4, "bulk_modulus_bounds_GPa": [37.4, 51.5], "shear_modulus_bounds_GPa": [20.8, 24.8], "universal_anisotropy_index": 1.3, "bulk_over_shear_modulus": 1.95, "young_moduli_along_x_y_z_GPa": [55.4, 55.4, 105], "linear_compressibilities_along_x_y_z_per_TPa": [13.8, 13.8, -0.89], "longitudinal_sound_speed_km_per_s": 4.97, "transverse_sound_speed_km_per_s": 2.74, "mean_sound_speed_km_per_s": 3.05, "debye_temperature_K": 412, "minimum_lattice_thermal_conductivity_W_per_m_K": 1.2}, "measured": ["Measured: density 2.988 g/cm³ (calculated from measured unit cell, X-ray)."], "ground_state": {"method": "r²SCAN", "program": "our DFT code", "energy_above_hull_meV_per_atom": 30, "magnetic_order_without_4f_moments": "none"}, "notes_on_the_results": {"notes": ["The crystal is so anisotropic that its polycrystal's bulk modulus, and what follows from that, is only a rough guide."]}, "run_times": {"this_property": ["Our DFT code, r²SCAN relaxation in a fixed cell for the elastic constants, 5 runs (22 atoms, 5×5×5 k-mesh): from 9 s (2 steps) to 45 s (8 steps) on 16 vCPUs (AMD EPYC), summing to 2.1 min."]}}